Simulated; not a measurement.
{"formula": "RbNa2InBr4", "space_group": "P2/m", "property": "refractive index and optical absorption", "method": {"name": "r²SCAN+rVV10 by independent particles, moved to HSE06's gap, without excitons, local fields, phonons or spin–orbit coupling", "program": "dft", "known_error": "In our tests on 54 crystals with direct gaps over 1.2 eV, it missed the refractive index measured below the gap by 3% on average, while Abbe numbers were about a quarter too high, and absorption near the edge was often only half the measured."}, "notes": ["The onsets share the error of HSE06's gap. In our tests on 31 oxides and halides of Zn, Cd, Ga, In, Ge, Sn or Sb, HSE06's gap was nearly always narrower than the measured one, by 0.55 eV on average.", "Coordinates of k are in the reciprocal axes of the conventional cell.", "The remaining notes are on the crystal's structure and ground state.", "The gap of a halide in r²SCAN+rVV10 is typically 25 to 35% too narrow, by our tests."], "values": {"refractive_index_at_long_wavelengths": 1.86, "electronic_permittivity": 3.47, "refractive_index_at_589_nm": 1.93, "refractive_index_at_589_nm_by_polarisation": {"along b": 1.92, "at 4° from a": 1.92, "nearly perpendicular to the ab plane": 1.96}, "birefringence_at_long_wavelengths": 0.041, "birefringence_at_589_nm": 0.044, "abbe_number": 17, "onset_of_direct_absorption_at_1_per_μm_eV": 3.78, "onset_above_band_gap_eV": 0.29, "onset_of_direct_absorption_at_10_per_μm_eV": 4.06, "direct_absorption_at_589_nm_per_μm": 0, "efficiency_of_an_ideal_solar_cell_0.5_μm_thick_by_direct_absorption_percent": 0.3}, "structure": {"cell": {"a": 7.548, "b": 4.371, "c": 7.968, "beta": 108.44}, "sites": [["Rb", "1a", 0, 0, 0], ["Na", "1f", 0, 0.5, 0.5], ["Na", "1g", 0.5, 0, 0.5], ["In", "1e", 0.5, 0.5, 0], ["Br", "2m", 0.2428, 0, 0.7151], ["Br", "2n", 0.2669, 0.5, 0.2872]], "relaxed_in": "r²SCAN+rVV10", "starting_structure": "a calculated one from the Alexandria database"}, "ground_state": {"method": "r²SCAN+rVV10", "program": "dft", "energy_above_hull_meV_per_atom": 44, "magnetic_order": "none"}, "notes_on_the_results": {"notes": ["Every transition is moved up by 0.51 eV, which makes the least direct gap 3.75 eV, as in HSE06. The band gap in HSE06 is 3.50 eV, and without phonons nothing is absorbed between the two.", "The transition across r²SCAN+rVV10's least direct gap, at the zone-boundary point k = (0.5, 0, 0), is allowed: its Kane energy 2|p|²/m is 1.16 eV, as a mean over polarisations.", "Some polarisation reaches 1 per μm at 3.75 eV, and at 3.95 eV all of them do, a spread of 0.19 eV. The first polarisation lies perpendicular to the bc plane and the last at 3° from c, 88° apart.", "Up to 11 eV, the mean ε₂, smoothed by 0.1 eV, has peaks of 2.8 at 4.4 eV, 4.4 at 5.6 eV, 2.7 at 7.0 eV and 3.5 at 8.6 eV."]}, "run_times": {"this_property": ["HSE06 single point with band energies (8 atoms, 48 k-points, bands at 6 k-points): 7 s on 16 vCPUs (AMD EPYC).", "r²SCAN+rVV10 single point with independent-particle optics (8 atoms, 72 k-points, 36-point k-mesh for the optics, 78 bands, k·p interpolation between the k-points): 45 s on 4 vCPUs (Intel Xeon).", "r²SCAN+rVV10 single point with independent-particle optics (8 atoms, 72 k-points, 1 k-point for the optics, 19 empty bands): 12 s on 4 vCPUs (AMD EPYC).", "Together these used 5.7 vCPU-minutes."]}}